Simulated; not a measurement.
{"formula": "KMgInCl4", "space_group": "P2_1/m", "property": "spin–orbit splittings at the band edges", "method": {"name": "r²SCAN with spin–orbit coupling", "program": "dft", "known_error": "In our tests on 11 semiconductors with no atom heavier than tellurium, r²SCAN's split-off energies were typically 5% under the measured ones (in Carrier and Wei, arXiv:cond-mat/0403409), while its gaps are usually too narrow, and its spin splittings have had only one test against measurement (Sakano et al., arXiv:1205.3005)."}, "notes": ["The bands, and so the gap, were made self-consistent with spin–orbit coupling, with no atom moved.", "The crystal has an inversion, which with time reversal keeps every level twofold, so no band's spins are split.", "Coordinates of k are in the reciprocal axes of the conventional cell.", "The remaining notes are on the crystal's structure and ground state.", "The gap of a halide in r²SCAN+rVV10 is typically 25 to 35% too narrow, by our tests."], "structure": {"cell": {"a": 7.033, "b": 6.979, "c": 8.707, "beta": 109.08}, "sites": [["K", "2e", 0.2121, 0.25, 0.0475], ["Mg", "2e", 0.7801, 0.25, 0.2086], ["In", "2e", 0.2781, 0.25, 0.5654], ["Cl", "2e", 0.597, 0.25, 0.933], ["Cl", "2e", 0.5753, 0.25, 0.3693], ["Cl", "4f", -0.0075, 0.4965, 0.7362]], "relaxed_in": "r²SCAN+rVV10", "starting_structure": "a calculated one from the Alexandria database"}, "values": {"r²SCAN_gap_without_the_coupling_eV": 4.18, "r²SCAN_gap_with_the_coupling_eV": 4.15, "valence_top_at": "zone-boundary point k = (0, 0.5, 0.5)", "conduction_bottom_at": "zone-boundary point k = (0, 0, 0.5)", "valence_spin_splitting_meV": 0, "valence_spin_splitting_coefficient_α_eV_Å": 0, "conduction_spin_splitting_meV": 0, "conduction_spin_splitting_coefficient_α_eV_Å": 0}, "ground_state": {"method": "r²SCAN+rVV10", "program": "dft", "energy_above_hull_meV_per_atom": 87, "magnetic_order": "none"}, "notes_on_the_results": {"notes": ["Without the coupling, neither edge is a threefold level that lies clear of the other bands, so no split-off energy is given."]}, "run_times": {"this_property": ["r²SCAN single point, 2 runs (14 atoms): 7 s (24 k-points) and 14 s (96 k-points) on 4 vCPUs (AMD EPYC).", "r²SCAN single point with band energies, 2 runs (14 atoms, 24 k-points): 4 s (bands at 38 k-points) and 8 s (bands at 77 k-points) on 16 vCPUs (AMD EPYC).", "r²SCAN single point with band energies (14 atoms, 24 k-points, bands at 23 k-points): 12 s on 4 vCPUs (AMD EPYC).", "r²SCAN+SOC single point with band energies (14 atoms, 24 k-points, with a search for the band edges over many further k-points): 15 s on 16 vCPUs (Intel Xeon).", "Together these used 9.4 vCPU-minutes."]}}